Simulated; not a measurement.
{"formula": "CaO", "space_group": "Fm-3m", "property": "the band gap in the modified Becke–Johnson potential, a semilocal stand-in for a hybrid", "method": {"name": "the mBJ potential, starting from the crystal as relaxed in r²SCAN", "program": "VASP 6.6.1", "run_in": "mBJ", "in_general": "Tran and Blaha's potential (2009) is made for gaps. It is self-consistent on the ground state's structure and magnetic order, without spin–orbit coupling. In our tests against measured gaps, it erred by 0.2 eV without bias for 29 common s–p semiconductors, where r²SCAN was 0.55 too low. mBJ averaged 0.7 too low for wide-gap insulators, 0.4 for empty d shells and 1.3 for copper(I). Open d shells can be far off. VASP gives the potential and its levels, and our own scripts find the band edges.", "caveats": ["The authors of mBJ fitted its two parameters to the measured band gaps of 23 solids, and this crystal may have been among them."]}, "structure": {"cell": {"a": 4.795}, "sites": [["Ca", "4a", 0, 0, 0], ["O", "4b", 0.5, 0.5, 0.5]], "relaxed_in": "r²SCAN", "starting_structure": "a measured one from the Crystallography Open Database"}, "values": {"band_gap_in_mBJ_in_eV": 5.3, "excess_of_the_least_direct_gap_over_the_band_gap_in_mBJ_in_eV": 0.32}, "notes_on_the_results": {"notes": ["Band gap in mBJ, by VASP, on the structure that r²SCAN gave: 5.30 eV, indirect, from Γ to X. The least direct gap is 5.63 eV, at X.", "The potential's strength c, which follows from the cell's mean of |∇ρ|/ρ, is 1.41. Becke and Johnson's own potential has c = 1.", "Band gap in r²SCAN itself, by our DFT code in the ground state: 4.20 eV, indirect, from Γ to X."]}, "run_times": {"this_calculation": ["VASP, mBJ ground state and band-edge search (2 atoms, 7×7×7 k-mesh): 28 s on 16 vCPUs (AMD EPYC)."]}}